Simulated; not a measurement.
{"formula": "WMo3Te4Se4", "space_group": "P3m1", "property": "electric field gradients and quadrupole couplings", "method": {"name": "r²SCAN+rVV10", "program": "dft", "known_error": "In our tests on 74 crystals, 83 quadrupole couplings of various elements lay typically 10% from the measured ones, and within 25% four times in five, though small ones can be far off."}, "notes": ["The gradients are for atoms at rest. Vzz is the tensor's principal value of largest size. A coupling is the size of eQVzz/h, for the isotope's tabulated quadrupole moment Q (Stone, IAEA, INDC(NDS)-0833, 2021). A site's number counts its element's sites in the structure's order.", "Spin–orbit coupling is left out, which can move the gradients at and beside W and Te. In our tests it moved some heavy elements' by next to nothing, and Bi's in Bi₂Se₃ by over half.", "We haven't compared a gradient at W with measurement, so the known error doesn't cover it.", "The remaining notes are on the crystal's structure and ground state.", "Without spin–orbit coupling, a narrow gap in r²SCAN+rVV10 of a compound of Sb, Te, Hg or Tl can be too wide as well as too narrow."], "values": {"sites": {"W": {"Vzz_1e21_V_per_m2": -20.4, "asymmetry": 0.0}, "Mo1": {"Vzz_1e21_V_per_m2": -4.49, "asymmetry": 0.0, "Vzz_axis": "along c", "isotope": "95Mo", "quadrupole_coupling_size_MHz": 2.39, "highest_NQR_line_MHz": 0.717}, "Mo2": {"Vzz_1e21_V_per_m2": -8.58, "asymmetry": 0.0, "Vzz_axis": "along c", "isotope": "95Mo", "quadrupole_coupling_size_MHz": 4.56, "highest_NQR_line_MHz": 1.37}, "Mo3": {"Vzz_1e21_V_per_m2": -4.5, "asymmetry": 0.0, "Vzz_axis": "along c", "isotope": "95Mo", "quadrupole_coupling_size_MHz": 2.39, "highest_NQR_line_MHz": 0.717}, "Te1": {"Vzz_1e21_V_per_m2": -19.3, "asymmetry": 0.0}, "Te2": {"Vzz_1e21_V_per_m2": -19.7, "asymmetry": 0.0}, "Te3": {"Vzz_1e21_V_per_m2": -19.5, "asymmetry": 0.0}, "Te4": {"Vzz_1e21_V_per_m2": -19.3, "asymmetry": 0.0}, "Se1": {"Vzz_1e21_V_per_m2": -11.4, "asymmetry": 0.0}, "Se2": {"Vzz_1e21_V_per_m2": -11.0, "asymmetry": 0.0}, "Se3": {"Vzz_1e21_V_per_m2": -10.3, "asymmetry": 0.0}, "Se4": {"Vzz_1e21_V_per_m2": -10.1, "asymmetry": 0.0}}}, "structure": {"cell": {"a": 3.415, "c": 27.369}, "sites": [["W", "1a", 0, 0, 0], ["Mo", "1a", 0, 0, 0.4856], ["Mo", "1b", "1/3", "2/3", 0.2362], ["Mo", "1b", "1/3", "2/3", 0.7497], ["Te", "1a", 0, 0, 0.6823], ["Te", "1a", 0, 0, 0.817], ["Te", "1b", "1/3", "2/3", 0.4182], ["Te", "1b", "1/3", "2/3", 0.5529], ["Se", "1a", 0, 0, 0.1769], ["Se", "1a", 0, 0, 0.2955], ["Se", "1b", "1/3", "2/3", 0.0594], ["Se", "1b", "1/3", "2/3", 0.9406]], "relaxed_in": "r²SCAN+rVV10", "starting_structure": "a calculated one from the Alexandria database"}, "ground_state": {"method": "r²SCAN+rVV10", "program": "dft", "energy_above_hull_meV_per_atom": 33, "magnetic_order": "none"}, "notes_on_the_results": {"notes": ["By Löwdin's projections, Mo1's d orbitals hold 5.51 electrons, and dxy + dx²−y² − (dxz + dyz)/2 − dz² is +0.05, with z along the axis of Vzz; Mo2's d orbitals hold 5.19 electrons, and dxy + dx²−y² − (dxz + dyz)/2 − dz² is −0.03, with z along the axis of Vzz; Mo3's d orbitals hold 5.50 electrons, and dxy + dx²−y² − (dxz + dyz)/2 − dz² is +0.05, with z along the axis of Vzz. These counts move charge from anions to cations, so they compare only between sites with like neighbours, and to about 0.03 electron. A positive imbalance makes Vzz more positive, but uneven p orbitals, which aren't counted, often outweigh it."]}, "run_times": {"this_property": ["r²SCAN+rVV10 single point with electric field gradients (12 atoms, 144 k-points): 38 s on 4 vCPUs (AMD EPYC).", "r²SCAN+rVV10 single point (12 atoms, 144 k-points): 48 s on 4 vCPUs (AMD EPYC).", "Together these used 5.7 vCPU-minutes."]}}